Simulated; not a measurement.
{"formula": "Pd12Au3In", "space_group": "P4/mmm", "property": "Bader charges", "method": {"name": "r²SCAN, with Bader's analysis of the density", "program": "our DFT code", "known_error": "In our tests on over 100 crystals, our DFT code's and VASP's mean charges of an element differed by 0.01 e in the median, and by about 0.3 e at most, in perchlorates, where our DFT code's match a calculation with all the electrons."}, "notes": ["Sites are numbered by element in the order of the structure's list, and are given only where an element's atoms differ by 0.05 e or more.", "A Bader charge is not an oxidation state: in a salt it's usually smaller, and in an alloy it also counts how the atoms share the space.", "Our own script averages the atoms' charges, and gives any maximum of the density on a bond between two like atoms of a non-metal or metalloid to those atoms.", "Electrons between the atoms, as in an electride, count as an atom's unless the density has a maximum there.", "The values leave out spin–orbit coupling."], "caution": "The crystal's structure or ground state is in some doubt; see the notes after the results.", "values": {"mean_charges_e": {"Pd": -0.03, "Au": -0.16, "In": 0.88}, "charges_of_unlike_sites_e": {"Pd1": 0.05, "Pd2": -0.24, "Pd3": 0.03, "Pd4": 0.05, "Pd5": -0.12}, "mean_basin_volumes_Å3": {"Pd": 15.4, "Au": 17.2, "In": 14.2}}, "structure": {"cell": {"a": 3.981, "c": 15.788}, "sites": [["Pd", "1a", 0, 0, 0], ["Pd", "1b", 0, 0, 0.5], ["Pd", "2g", 0, 0, 0.2489], ["Pd", "4i", 0, 0.5, 0.1245], ["Pd", "4i", 0, 0.5, 0.3748], ["Au", "1c", 0.5, 0.5, 0], ["Au", "2h", 0.5, 0.5, 0.2496], ["In", "1d", 0.5, 0.5, 0.5]], "relaxed_in": "r²SCAN", "starting_structure": "a calculated one from the Alexandria database"}, "ground_state": {"method": "r²SCAN", "program": "our DFT code", "energy_above_hull_meV_per_atom": 7, "magnetic_order": "ferromagnetic", "kind_of_order_is_decided_in_this_method": false}, "notes_on_the_results": {"notes": ["The remaining notes are on the crystal's structure and ground state.", "DFT often gives a metal weak moments that the real one lacks, so this one's may not be real.", "Spin–orbit coupling takes the ground state's largest spin moment from 0.18 to 0.07 μB."]}, "run_times": {"this_property": ["Our DFT code, r²SCAN single point with Bader charges (16 atoms, 864 k-points, spin-polarised): 4.3 min on 16 vCPUs (Intel Xeon)."]}}